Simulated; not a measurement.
{"formula": "Ti3RuTe6", "space_group": "R-3", "property": "magnetocrystalline anisotropy and orbital moments", "method": {"name": "r²SCAN with spin–orbit coupling, in the projected form, by second variation, summed by tetrahedra, without the spins' canting", "program": "dft", "known_error": "On 20 ferromagnetic metals in our tests, given their measured structures and orders, it had the measured easy direction for 16 and the anisotropy constant within a factor of two for 10, but another order can reverse its sign. r²SCAN has no unique form for spins that can tilt. On 60 random magnets with small cells, in the DFT code but with smearing, older PAW data and coarser k-meshes, the spin–orbit part in its multicollinear form, which we trust less, differed from the projected form's by a median of 21%, and had the other sign for 6."}, "notes": ["The anisotropy is for 0 K, and includes the dipolar energy. We haven't tested the orbital moments against measurements.", "An element's sites are numbered as they come in the structure.", "The remaining notes are on the crystal's structure and ground state.", "r²SCAN can give a metal moments that are too large, or that the real one lacks, and can choose the wrong order."], "values": {"anisotropy_constant_MJ_per_m3": -0.46, "anisotropy_energy_meV_per_magnetic_atom": -0.24, "easy_plane_at_right_angles_to": "c", "direction_is_clear_of_the_k_point_error": true, "spin_magnetisation_T": 0.09, "orbital_moments_μB": {"spins along c": {"Ti1": -0.006, "Ti2": -0.009, "Ru": 0.009, "Te": 0.007}, "spins along a": {"Ti1": -0.01, "Ti2": -0.003, "Ru": 0.005, "Te": 0.006}}}, "structure": {"cell": {"a": 6.7, "c": 18.87}, "sites": [["Ti", "3a", 0, 0, 0], ["Ti", "6c", 0, 0, 0.3349], ["Ru", "3b", 0, 0, 0.5], ["Te", "18f", 0.0002, 0.3372, 0.4216]], "relaxed_in": "r²SCAN", "starting_structure": "a calculated one from the Open Quantum Materials Database"}, "ground_state": {"method": "r²SCAN", "program": "dft", "energy_above_hull_meV_per_atom": 65, "magnetic_order": "ferromagnetic"}, "notes_on_the_results": {"notes": ["Spin–orbit coupling is added to the collinear state by second variation. In r²SCAN the spin moments within atomic spheres are Ti1 0.66, Ti2 0.51, Ru 0.18, Te −0.05 μB.", "The spins lie in the plane at right angles to c. Along c they cost 0.235 meV per magnetic atom more, so K = −0.46 MJ/m³, to within about 0.03 from the k-points and how they are summed.", "In meV per magnetic atom, the energy along a less that along c is made of −0.207 from spin–orbit coupling in second variation with smearing, −0.027 from removing the smearing and −0.001 from the dipolar fields between the atoms (without a sample's shape). Half the change in each element's spin–orbit energy is Ti −0.001, Ru +0.011, Te −0.155. That splits what two elements cause together equally between them, and would add up to the first part if second order were exact.", "Orbital moments are means over a site's atoms, projected on orthogonalised (Löwdin) atomic orbitals, in second variation, and positive where parallel to the atom's spin.", "The anisotropy field 2|K|/M would be 13.1 T, but no field, magnetic hardness or energy product is given as a value where μ₀M is under 0.2 T.", "The dipolar part is summed over the spin density of the run without spin–orbit coupling. It leaves out each atom's field on itself, taking an atom to be all the points that lie nearest to it.", "In its projected form, r²SCAN sees the spin density only along the direction that is being tested, so a tilt of the spins away from that direction has no exchange field. Symmetry lets the spins cant when they lie along some of these directions. The projected form leaves out the energy of that canting, which can exceed the whole anisotropy, and reverse its sign.", "The finest k-mesh has 1,568 points. The directions' energies are summed on it by tetrahedra, which have no smearing but converge more slowly with the k-mesh. The density, the spin and orbital moments and the elements' shares have a Gaussian smearing of 0.1 eV. The PAW data and the cutoff, of 495 eV, are the defaults of the DFT code."]}, "run_times": {"this_property": ["r²SCAN single point (10 atoms, 196 k-points, spin-polarised): 71 s on 4 vCPUs (Intel Xeon).", "NumPy and SciPy, dipolar sum over the spin density: 17 s on 4 vCPUs (Intel Xeon).", "r²SCAN single point with force-theorem magnetic anisotropy, continued from the converged state (10 atoms, 196 k-points, 1,568-point k-mesh for the non-self-consistent bands, spin-polarised): 11 min on 4 vCPUs (Intel Xeon).", "Together these used 51 vCPU-minutes."]}}